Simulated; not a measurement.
{"formula": "LuPO4", "space_group": "I4_1/amd", "property": "relaxed structure and ground state", "method": {"name": "AM05", "program": "VASP 6.6.1", "in_general": "The crystal is relaxed with density functional theory in VASP, a plane-wave PAW code, using AM05, a GGA functional, with spin. DFT starts from a learned potential's guess (PET-MAD or PET-OMat) where that lies near the starting structure, and from the starting structure too where the guess goes far. A few collinear magnetic orders are tried wherever a moment survives, and the relaxation keeps the starting symmetry unless such an order lowers it. All this is at 0 K, for perfectly ordered crystals, without zero-point energy, spin–orbit coupling, a Hubbard U or long-range dispersion forces. VASP gives the energies, forces and stresses, and our own optimiser moves the atoms and the cell, with the stress corrected for the finite cutoff."}, "values": {"volume_Å3_per_atom": 11.55, "density_g_per_cm3": 6.47, "band_gap_eV": 6.05, "least_direct_gap_eV": 6.05, "magnetic_order": "none"}, "structure": {"origin_choice": 2, "cell": {"a": 6.828, "c": 5.946}, "sites": [["Lu", "4a", 0, 0.75, 0.125], ["P", "4b", 0, 0.25, 0.375], ["O", "16h", 0, 0.0737, 0.2116]], "relaxed_in": "AM05", "starting_structure": "a measured one from the Crystallography Open Database", "before_relaxation": {"space_group": "I4_1/amd", "origin_choice": 2, "cell": {"a": 6.79, "c": 5.956}, "sites": [["Lu", "4a", 0, 0.75, 0.125], ["P", "4b", 0, 0.25, 0.375], ["O", "16h", 0, 0.0723, 0.2163]]}}, "measured": ["Measured at 298 K: a = 6.790 Å and c = 5.956 Å (Patwe et al., American Mineralogist, 2009; COD 9013507). The relaxed volume is 0.9% larger. In the measured cell, the relaxed fractional coordinates put every atom within 0.03 Å of its measured place."], "notes_on_the_results": {"notes": ["Relaxed LuPO₄: space group I4_1/amd, 12 atoms in the primitive cell, 11.55 Å³ per atom, 6.47 g/cm³", "Neighbours: Lu has 8 O (4 at 2.27 and 4 at 2.34 Å) [distorted LuO₈ triangular dodecahedron]. P has 4 O at 1.55 Å. O has 1 P at 1.55 Å and 2 Lu at 2.27 and 2.34 Å. The shortest Lu–Lu distance is 3.72 Å.", "Elemental O couldn't be calculated in AM05, so there is no formation energy.", "Magnetism: no moments survive from a start with parallel spins.", "Band gap (AM05): 6.05 eV, direct, at Γ."]}, "run_times": {"this_calculation": ["VASP, AM05 single point, 2 runs (12 atoms): 42 s (144 k-points) and 83 s (32 k-points, spin-polarised, light settings) on 16 vCPUs (AMD EPYC).", "The learned potential PET-OMat, finite-difference Hessian to precondition DFT's relaxation (12 atoms): 8 s on 4 vCPUs (AMD EPYC).", "VASP, AM05 relaxation (12 atoms, 32 k-points, 3 steps): 94 s on 16 vCPUs (AMD EPYC).", "VASP, AM05 single point with band energies (12 atoms, 4×4×4 k-mesh, bands at 53 k-points): 78 s on 16 vCPUs (AMD EPYC).", "Together these used 80 vCPU-minutes."]}}